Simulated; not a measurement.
{"formula": "NaMn6(P3O10)(P2O7)2", "space_group": "P2_1/m", "property": "relaxed structure and formation energy", "method": {"name": "r²SCAN+U (U = 1.7 eV on Mn)", "program": "dft", "known_error": "On oxides and halides with a U in our tests, it missed measured formation enthalpies by 0.03 eV per atom and volumes by 1% on average. Its competing phases and elements may have used any of our builds. Put on one zero, their energies agreed within 0.13 meV per atom in nine of ten, but about one magnetic run in fifty ended in another state."}, "notes": ["The hull is built from a list of measured and predicted phases of these elements, in the same method. Most of those were relaxed by a learned potential and then loosely by DFT, which in a few left the potential's cell as it was.", "The energies of the metals with a U, and of O₂, F₂ and Cl₂, each have a shift that is fitted to measured formation enthalpies.", "A label such as Mn1 counts that element's sites, in the structure's order.", "The formation energy is relative to bcc Na, Mn's fitted energy, black P (measured enthalpies usually start from red P or else from white P, which lies higher) and O₂'s fitted energy.", "Our list of phases has no other structure of this formula, so none was compared.", "In our tests on oxides of divalent Mn or Ni, the gap in r²SCAN with a U was mostly too narrow, by up to 1.8 eV.", "r²SCAN+U can choose the wrong magnetic order, or give one to a crystal that really has none."], "caution": "Some of these results are doubtful; see the notes after them.", "values": {"formation_energy_eV_per_atom": -2.467, "energy_above_hull_meV_per_atom": 0, "band_gap_eV": 3.97, "gap_is_direct": false, "least_direct_gap_eV": 4.21, "density_g_per_cm3": 3.52, "volume_Å3_per_atom": 11.85, "magnetic_order": "antiferromagnetic", "kind_of_order_is_decided_in_this_method": false, "net_moment_μB_per_formula_unit": 0.0, "dimensions_of_bonding": 3, "is_polar": false, "nearest_neighbours_Å": {"P–O": 1.5, "Mn–O": 2.09, "Na–O": 2.35}, "neighbours": {"Na": "6 O (4 at 2.35 to 2.68 and 2 at 3.08 Å) [4 more O at 3.40 to 3.42 Å]", "Mn1, Mn2 and Mn3": "6 O at 2.09 to 2.40 Å", "P1, P2, P3 and P4": "4 O at 1.50 to 1.65 Å", "O1 and O2": "1 P at 1.51 Å, 2 Mn at 2.27 to 2.35 Å and 1 Na at 2.44 to 2.68 Å", "O3, O5, O7, O8, O9 and O10": "1 P at 1.52 to 1.53 Å and 2 Mn at 2.14 to 2.30 Å", "O4": "1 P at 1.51 Å, 1 Mn at 2.13 Å and 1 Na at 2.35 Å", "O6": "1 P at 1.52 Å and 2 Mn at 2.13 and 2.40 Å", "O11 and O13": "2 P at 1.57 to 1.65 Å (137 to 154° apart)", "O12": "1 P at 1.50 Å, 1 Mn at 2.09 Å (P–O–Mn 151°) and 1 Na at 3.08 Å"}, "shortest_distances_of_other_pairs_Å": {"Na–P": 3.03, "Mn–Mn": 3.28, "Na–Mn": 3.54}, "lowest_mixture_of_other_formulas": [{"formula": "Mn2P2O7", "space_group": "C2/m", "share_of_atoms": 0.868, "formation_energy_eV_per_atom": -2.459}, {"formula": "NaPO3", "space_group": "P-1", "share_of_atoms": 0.132, "formation_energy_eV_per_atom": -2.496, "structure_is_from": "the Materials Project"}], "energy_above_that_mixture_meV_per_atom": -3}, "measured": ["Measured at an unlisted temperature: a = 5.345 Å, b = 26.620 Å, c = 6.559 Å and β = 107.28° (Bennazha et al., Acta Crystallographica C, 2002; COD 2012738). The relaxed volume is 1.1% larger. In the measured cell, the relaxed fractional coordinates put every atom within 0.16 Å of its measured place. One Na atom's 4 nearest O in the measured crystal lie at a mean of 2.54 Å, and in the relaxed one the same atoms lie at a mean of 2.46 Å. Either the calculation or the measurement may be at fault, since published coordinates are often much less sure than the cell.", "Measured: volume 11.73 Å³/atom (293 K, diffraction)."], "structure": {"cell": {"a": 5.37, "b": 26.681, "c": 6.585, "beta": 107.34}, "sites": [["Na", "2e", 0.2301, 0.25, 0.4326], ["Mn", "4f", 0.1236, 0.6833, 0.2795], ["Mn", "4f", 0.1836, 0.5441, 0.6853], ["Mn", "4f", 0.2116, 0.0982, 0.0863], ["P", "2e", 0.4599, 0.25, 0.9132], ["P", "4f", 0.2463, 0.6679, 0.8064], ["P", "4f", 0.2884, 0.5245, 0.2048], ["P", "4f", 0.316, 0.1103, 0.6146], ["O", "2e", 0.1748, 0.25, 0.7871], ["O", "2e", 0.6464, 0.25, 0.781], ["O", "4f", 0.0673, 0.6651, 0.9473], ["O", "4f", 0.1187, 0.6943, 0.5989], ["O", "4f", 0.1265, 0.548, 0.9969], ["O", "4f", 0.1378, 0.5211, 0.367], ["O", "4f", 0.1422, 0.0956, 0.3943], ["O", "4f", 0.1545, 0.1224, 0.7651], ["O", "4f", 0.386, 0.6193, 0.7901], ["O", "4f", 0.4125, 0.0253, 0.1749], ["O", "4f", 0.4616, 0.0592, 0.7054], ["O", "4f", 0.4937, 0.6511, 0.3901], ["O", "4f", 0.4946, 0.7035, 0.9335]], "relaxed_in": "r²SCAN+U (U = 1.7 eV on Mn)", "before_relaxation": {"source": "a measured one from the Crystallography Open Database", "space_group": "P2_1/m", "cell": {"a": 5.345, "b": 26.62, "c": 6.559, "beta": 107.28}, "sites": [["Na", "2e", 0.244, 0.25, 0.4154], ["Mn", "4f", 0.1229, 0.6834, 0.2799], ["Mn", "4f", 0.1845, 0.5443, 0.6853], ["Mn", "4f", 0.2099, 0.0981, 0.0861], ["P", "2e", 0.4572, 0.25, 0.9105], ["P", "4f", 0.2492, 0.6681, 0.8073], ["P", "4f", 0.2898, 0.5247, 0.2045], ["P", "4f", 0.3159, 0.1099, 0.6156], ["O", "2e", 0.1744, 0.25, 0.7879], ["O", "2e", 0.6452, 0.25, 0.7794], ["O", "4f", 0.0646, 0.6658, 0.9455], ["O", "4f", 0.1241, 0.6943, 0.6004], ["O", "4f", 0.1278, 0.5479, 0.9972], ["O", "4f", 0.141, 0.521, 0.3676], ["O", "4f", 0.143, 0.0955, 0.3965], ["O", "4f", 0.155, 0.1222, 0.7654], ["O", "4f", 0.3882, 0.6197, 0.792], ["O", "4f", 0.4115, 0.0256, 0.1743], ["O", "4f", 0.4606, 0.0585, 0.7081], ["O", "4f", 0.4896, 0.65, 0.3883], ["O", "4f", 0.4968, 0.7036, 0.9359]]}}, "notes_on_the_results": {"notes": ["DFT reaches this structure both by itself and after a learned potential has taken the relaxation's first steps. No distortion of lower symmetry was looked for, except any that an order of spins or orbitals brings, so the crystal may be unstable against one.", "Through its 6 O, Na shares edges with 4 Mn and 1 P, and corners with 4 P. Through its 6 O, Mn1 shares edges with 2 Na and 2 Mn, and corners with 6 P. Through their 6 O, Mn2 and Mn3 each share edges with 3 Mn, and corners with 6 P. Through its 4 O, P1 shares an edge with 1 Na, and corners with 4 Mn and 2 P (P–O–P 137°). Through their 4 O, P2 and P4 each share corners with 1 Na, 5 Mn and 1 P (P–O–P 137 to 154°). Through its 4 O, P3 shares corners with 6 Mn and 1 P (P–O–P 154°).", "The relaxed crystal is itself among the listed phases, one from the Materials Project, and the Materials Project or the COD lists a sample in its space group.", "The magnetic order is undecided, since the lowest states are too close to rank with confidence.", "The gap depends on the order: in r²SCAN+U and on the same k-points, another state, with a net moment of 5.0 μB per formula unit, has a gap that is 0.16 eV narrower.", "Occupations of the d shells' natural orbitals, out of 1 for each spin, with U = 1.7 eV on Mn: Mn1, majority 1.00 × 3, 0.99 × 2 and minority 0.08, 0.07, 0.02 × 3; Mn2, majority 1.00 × 3, 0.99 × 2 and minority 0.08, 0.06, 0.03, 0.02 × 2; Mn3, majority 1.00 × 3, 0.99 × 2 and minority 0.08, 0.07, 0.03, 0.02 × 2.", "The band gap is indirect, from the zone-boundary point k = (0, 0, 0.5) to Γ. The least direct gap lies at Γ. Here k is in the reciprocal axes of the conventional cell."]}, "run_times": {"relaxation_and_ground_state": ["The learned potential PET-OMat, first guess at the structure, which DFT may not use (76 atoms): 18 s on 4 vCPUs (AMD EPYC).", "r²SCAN+U single point, 63 runs (spin-polarised): from 13 s (76 atoms, 10 k-points, light settings) to 3.3 min (76 atoms, 48 k-points) on 16 vCPUs, summing to 39 min.", "r²SCAN+U relaxation, 2 runs (76 atoms, spin-polarised): 46 s (10 k-points, 7 steps) and 83 s (20 k-points, 8 steps) on 16 vCPUs (AMD EPYC).", "r²SCAN+U single point with band energies, 2 runs (76 atoms, 48 k-points, spin-polarised): 2.5 min (bands at 30 k-points) and 5.0 min (bands at 62 k-points) on 16 vCPUs (AMD EPYC).", "Together these used 13 vCPU-hours."]}}